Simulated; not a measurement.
{"formula": "Mg2HfIr3", "space_group": "Cmmm", "property": "Bader charges", "method": {"name": "r²SCAN, with Bader's analysis of the density", "program": "our DFT code", "known_error": "In our tests on over 100 crystals, our DFT code's and VASP's mean charges of an element differed by 0.01 e in the median, and by about 0.3 e at most, in perchlorates, where our DFT code's match a calculation with all the electrons."}, "notes": ["A Bader charge is not an oxidation state: in a salt it's usually smaller, and in an alloy it also counts how the atoms share the space.", "Our own script averages the atoms' charges, and gives any maximum of the density on a bond between two like atoms of a non-metal or metalloid to those atoms.", "Electrons between the atoms, as in an electride, count as an atom's unless the density has a maximum there.", "The values leave out spin–orbit coupling."], "values": {"mean_charges_e": {"Mg": 1.62, "Hf": 1.81, "Ir": -1.68}, "mean_basin_volumes_Å3": {"Mg": 4.9, "Hf": 11.6, "Ir": 24.0}}, "structure": {"cell": {"a": 4.471, "b": 13.388, "c": 6.245}, "sites": [["Mg", "2a", 0, 0, 0], ["Mg", "2d", 0, 0, 0.5], ["Mg", "4i", 0, 0.3323, 0], ["Hf", "4j", 0, 0.3377, 0.5], ["Ir", "4l", 0, 0.5, 0.2434], ["Ir", "8n", 0, 0.1672, 0.2476]], "relaxed_in": "r²SCAN", "starting_structure": "a calculated one from the Alexandria database"}, "ground_state": {"method": "r²SCAN", "program": "our DFT code", "energy_above_hull_meV_per_atom": 0, "magnetic_order": "none"}, "run_times": {"this_property": ["Our DFT code, r²SCAN single point with Bader charges (12 atoms, 480 k-points): 32 s on 4 vCPUs (AMD EPYC)."]}}